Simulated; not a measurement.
{"formula": "KLiS", "space_group": "P4/nmm", "property": "phonon spectrum", "method": {"name": "harmonic phonons by finite displacements in r²SCAN", "program": "The DFT code for the forces and phonopy 4.13 for the interpolation, with our own scripts for the force constants and sums", "known_error": "In our tests of r²SCAN on insulators without moments, the highest optical frequency at Γ, without any longitudinal shift, was typically 1.3% from the measured one (91 crystals) and the entropy at 298 K 1.2% (62), with nine in ten within about 6 and 4%, but one soft polar mode was 30% too low."}, "notes": ["The force constants are from frozen waves at 15 distinct wavevectors, on a superlattice that is at least 22 Å across.", "The LO–TO splitting is from Born charges and ε∞ found by perturbation theory with r²SCAN.", "The optical frequencies at Γ are without the shift of the longitudinal modes.", "The sums over the modes are given whether or not the crystal survives to each temperature, and leave out anharmonicity and thermal expansion.", "An instability between the calculated wavevectors could be missed, as could a weak one to a uniform strain.", "The Debye temperature is that of a Debye spectrum with the same mean frequency, and can lie far from the usual one, which rests on the sound waves.", "The dispersion's lines are in the reciprocal axes of the conventional cell, and run from Γ up to the wave that doubles the primitive cell. A point with * is interpolated, which is least sure for the lowest branches, and can make a real mode imaginary. At ζ = 0 the longitudinal modes have their shift for that direction.", "The remaining notes are on the crystal's structure and ground state.", "The gap in r²SCAN is typically 20 to 30% too narrow, by our tests."], "caution": "The crystal's structure or ground state is in some doubt; see the notes after the results.", "structure": {"origin_choice": 2, "cell": {"a": 4.309, "c": 6.956}, "sites": [["K", "2c", 0.25, 0.25, 0.3404], ["Li", "2a", 0.75, 0.25, 0], ["S", "2c", 0.25, 0.25, 0.8121]], "relaxed_in": "r²SCAN", "starting_structure": "a calculated one from the Materials Project"}, "values": {"has_imaginary_modes": false, "highest_frequency_cm-1": 438, "optical_frequencies_at_gamma_cm-1": [110, 110, 134, 147, 149, 149, 193, 193, 214, 298, 298, 317, 350, 350, 408], "highest_longitudinal_frequency_at_gamma_cm-1": 438, "frequencies_at_zone_boundary_cm-1": {"Z": [50, 50, 89, 89, 103, 108, 155, 155, 170, 192, 192, 236, 298, 298, 317, 350, 350, 438], "R": [95, 95, 110, 110, 115, 115, 160, 160, 171, 171, 229, 229, 324, 324, 330, 330, 368, 368], "M": [97, 97, 115, 115, 146, 146, 167, 167, 187, 187, 227, 227, 269, 269, 323, 323, 413, 413], "A": [103, 103, 112, 112, 135, 135, 178, 178, 188, 188, 226, 226, 269, 269, 324, 324, 407, 407], "X": [105, 105, 109, 109, 129, 129, 159, 159, 160, 160, 225, 225, 324, 324, 330, 330, 370, 370]}, "dispersion_cm-1": {"(ζ, 0, 0)": {"ζ = 0": [0, 0, 0, 110, 110, 134, 147, 149, 171, 193, 193, 214, 298, 317, 350, 350, 388, 408], "ζ = 1/8*": [28, 36, 52, 110, 111, 129, 149, 151, 177, 190, 199, 211, 300, 318, 348, 348, 386, 403], "ζ = 1/4": [62, 69, 97, 110, 112, 118, 150, 156, 183, 183, 207, 214, 306, 319, 342, 344, 381, 388], "ζ = 3/8*": [95, 96, 109, 111, 113, 127, 153, 158, 172, 172, 214, 226, 314, 323, 334, 338, 374, 374], "ζ = 1/2": [105, 105, 109, 109, 129, 129, 159, 159, 160, 160, 225, 225, 324, 324, 330, 330, 370, 370]}, "(ζ, ζ, 0)": {"ζ = 0": [0, 0, 0, 110, 110, 134, 147, 149, 171, 193, 193, 214, 298, 317, 350, 350, 388, 408], "ζ = 1/8*": [40, 44, 76, 106, 117, 125, 151, 152, 182, 195, 198, 208, 295, 318, 339, 353, 389, 399], "ζ = 1/4": [79, 83, 103, 114, 130, 131, 150, 161, 181, 202, 208, 210, 287, 313, 320, 349, 389, 397], "ζ = 3/8*": [94, 100, 109, 113, 142, 147, 154, 170, 177, 198, 220, 222, 276, 283, 322, 331, 403, 408], "ζ = 1/2": [97, 97, 115, 115, 146, 146, 167, 167, 187, 187, 227, 227, 269, 269, 323, 323, 413, 413]}, "(0, 0, ζ)": {"ζ = 0": [0, 0, 0, 110, 110, 134, 149, 149, 193, 193, 209, 214, 298, 298, 317, 350, 350, 438], "ζ = 1/8*": [16, 16, 29, 107, 107, 133, 150, 150, 192, 192, 199, 221, 298, 298, 317, 350, 350, 438], "ζ = 1/4*": [32, 32, 57, 101, 101, 130, 153, 153, 186, 192, 192, 229, 298, 298, 317, 350, 350, 438], "ζ = 3/8*": [44, 44, 83, 93, 93, 121, 155, 155, 175, 192, 192, 234, 298, 298, 317, 350, 350, 438], "ζ = 1/2": [50, 50, 89, 89, 103, 108, 155, 155, 170, 192, 192, 236, 298, 298, 317, 350, 350, 438]}}, "density_of_states": {"bin_width_cm-1": 25, "percent_of_modes": [0, 1, 2, 8, 16, 8, 13, 8, 10, 2, 1, 5, 8, 8, 3, 6, 3, 0]}, "mean_frequency_cm-1": 211, "mean_frequency_by_element_cm-1": {"K": 121, "Li": 328, "S": 184}, "debye_temperature_of_the_mean_frequency_K": 404, "widest_gap_cm-1": 33, "branch_groups": [{"branches": 12, "range_cm-1": [0, 236], "kinetic_energy_percent": {"K": 49, "S": 47}}, {"branches": 6, "range_cm-1": [269, 438], "kinetic_energy_percent": {"Li": 93}}], "zero_point_energy_meV_per_atom": 39.2, "vibrational_free_energy_meV_per_atom": {"50 K": 39, "100 K": 36, "200 K": 21, "298 K": -4, "600 K": -124, "1000 K": -340}, "vibrational_entropy_J_per_K_mol_atoms": {"50 K": 2.3, "100 K": 8.6, "200 K": 20.4, "298 K": 28.9, "600 K": 45.5, "1000 K": 58.0}, "isochoric_heat_capacity_J_per_K_mol_atoms": {"50 K": 5.4, "100 K": 13.2, "200 K": 20.2, "298 K": 22.6, "600 K": 24.3, "1000 K": 24.7}, "isochoric_specific_heat_at_298_K_J_per_g_K": 0.866, "mean_on_site_force_constant_N_per_m": {"K": 38, "Li": 46, "S": 70}, "rms_displacement_along_one_axis_at_298_K_Å": {"K": 0.132, "Li": 0.131, "S": 0.108}, "rms_displacement_along_one_axis_at_0_K_Å": {"K": 0.063, "Li": 0.09, "S": 0.057}, "rms_displacement_by_axis_at_298_K_Å": {"K": {"c": 0.137, "perpendicular to c": 0.13}, "Li": {"c": 0.133, "perpendicular to c": 0.13}, "S": {"c": 0.116, "perpendicular to c": 0.103}}}, "ground_state": {"method": "r²SCAN", "program": "dft", "energy_above_hull_meV_per_atom": 0, "magnetic_order": "none"}, "notes_on_the_results": {"notes": ["The zone's boundary is listed only where a wave doubles the cell. The softest mode there has 49% of its kinetic energy on S, 41% on K and 11% on Li, and moves the atoms mostly perpendicular to c.", "The remaining notes are on the crystal's structure and ground state.", "Learned potentials relaxed some other structures of this formula and put them higher, and DFT didn't calculate them, so one may still be lower."]}, "run_times": {"this_property": ["r²SCAN single point, 38 runs: from 6 s (6 atoms, 64 k-points) to 21 s (24 atoms, 16 k-points) on 4 vCPUs (AMD EPYC), summing to 9.3 min.", "r²SCAN single point, 21 runs (48 atoms, 8 k-points): 10 to 22 s each on 16 vCPUs (AMD EPYC), summing to 4.4 min.", "r²SCAN DFPT permittivity and Born charges with their ground state (6 atoms, 64 k-points, further k-points of its own for the field's response): 13 s on 4 vCPUs (AMD EPYC).", "phonopy, phonon spectrum and thermal properties from given force constants (6 atoms): 2 s on 4 vCPUs (Intel Xeon).", "phonopy, phonon density of states from given force constants (6 atoms): 2 s on 4 vCPUs (Intel Xeon).", "phonopy, phonon dispersion from given force constants (6 atoms): 2 s on 4 vCPUs (Intel Xeon).", "Together these used 1.8 vCPU-hours."]}}